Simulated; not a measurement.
{"formula": "TiMnSn", "space_group": "P6_3/mmc", "property": "orbital make-up of the electronic states", "method": {"name": "r²SCAN, with Löwdin's projections of the states", "program": "our DFT code", "known_error": "In our tests on 61 crystals, our DFT code and VASP agreed within 0.05 eV on a centre and 1 point on a share nine times in ten, but another choice of orbitals often changes a share by 10 to 60% of itself, and typically moves a centre by 0.1 eV, or by 0.3 for an early metal's d and 0.7 for a metal's p."}, "notes": ["Our DFT code projects the states on free atoms' orbitals, made orthogonal by Löwdin's method, and our own script averages over energy, so counts and shares are approximate.", "A shell's centre is the mean energy of the middle 80% of its filled states, over all its element's atoms, and its marks are the means around their 10% and 90% points. Its count includes its share of the bonds, so a formally empty shell has one too.", "Energies are from the Fermi level, and states are counted down to −12 eV, or −17 for Ti 3d, Sn 5s and Sn 5p. A shell may have gaps between its marks, so its centre is a mean and needn't be a level. Weight in a distant band can pull a mark far out, and the centre too.", "Densities of states are of both spins, and are converged to about 5%, except beside narrow peaks and in dips. Those at the Fermi level are averaged over about 0.1 eV, so beside a steep edge they take in its tail.", "The rest of the states lies in shells that aren't named, such as most elements' outer s, or in no orbital, as between the atoms. Most metals' empty p shells aren't projected on, so their neighbours' counts and shares take in part of that weight.", "These states are calculated without spin–orbit coupling, which would split Sn 5p.", "The remaining notes are on the crystal's structure and ground state.", "r²SCAN can give a metal moments that are too large, or that the real one lacks, and can choose the wrong order.", "r²SCAN's large moments on Mn made several metals' volumes over 5% too large in our tests."], "structure": {"cell": {"a": 4.601, "c": 5.775}, "sites": [["Ti", "2a", 0, 0, 0], ["Mn", "2c", "1/3", "2/3", 0.25], ["Sn", "2d", "1/3", "2/3", 0.75]], "relaxed_in": "r²SCAN", "starting_structure": "a calculated one from the Alexandria database"}, "values": {"filled_shells": {"Ti 3d": {"electrons_per_atom": 3.0, "centre_eV": -1.69, "lower_mark_eV": -4.4, "upper_mark_eV": -0.4}, "Mn 3d": {"electrons_per_atom": 5.7, "centre_eV": -3.2, "lower_mark_eV": -4.4, "upper_mark_eV": -1.2}, "Sn 5s": {"electrons_per_atom": 1.4, "centre_eV": -8.53, "lower_mark_eV": -9.9, "upper_mark_eV": -4.8}, "Sn 5p": {"electrons_per_atom": 3.4, "centre_eV": -3.52, "lower_mark_eV": -5.7, "upper_mark_eV": -1.3}}, "states_at_the_fermi_level_per_eV_per_atom": 0.6, "mean_states_per_eV_per_atom_in_ranges_from_the_fermi_level": {"−1.5 to 0 eV": 0.64, "−0.3 to 0 eV": 0.55, "0 to 0.3 eV": 0.66, "0 to 1.5 eV": 1.0}, "shares_at_the_fermi_level_percent": {"Ti 3d": 49, "Mn 3d": 28, "Sn 5p": 13, "Sn 5s": 1, "the rest": 8}, "states_at_the_fermi_level_per_eV_per_atom_of_its_element": {"Ti 3d": 0.88, "Mn 3d": 0.5, "Sn 5s": 0.023, "Sn 5p": 0.24}}, "ground_state": {"method": "r²SCAN", "program": "our DFT code", "energy_above_hull_meV_per_atom": 0, "magnetic_order": "ferrimagnetic"}, "notes_on_the_results": {"notes": ["Within 1.5 eV of the Fermi level the density of states, per eV and atom and averaged over about 0.1 eV, is highest (1.81) at +1.35 eV. Within 1.5 eV of the Fermi level it is lowest (0.37) at −0.50 eV."]}, "run_times": {"this_property": ["Our DFT code, r²SCAN single point with density of states (6 atoms, 486 k-points, 3,468-point k-mesh for the density of states, spin-polarised): 21 s on 16 vCPUs (Intel Xeon)."]}}